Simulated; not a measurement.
{"formula": "C13H14Br2Ti", "space_group": "C2/c", "property": "band gap", "method": {"name": "HSE06, without phonons or spin–orbit coupling, but for the values that name the coupling", "program": "dft", "known_error": ""}, "notes": ["Coordinates of k are in the reciprocal axes of the conventional cell."], "values": {"band_gap_eV": 2.76, "gap_type": "direct", "valence_top_at": "zone-boundary point k = (1, 0, 0)", "conduction_bottom_at": "zone-boundary point k = (1, 0, 0)", "least_direct_gap_eV": 2.76, "band_gap_with_spin_orbit_eV": 2.76}, "structure": {"cell": {"a": 13.058, "b": 9.601, "c": 10.814, "beta": 112.33}, "sites": [["Ti", "4e", 0, 0.1817, 0.25], ["C", "4e", 0, 0.4984, 0.25], ["C", "8f", 0.0155, 0.3932, 0.1533], ["C", "8f", 0.0237, 0.2002, 0.4837], ["C", "8f", 0.0709, 0.3169, 0.4443], ["C", "8f", 0.0903, 0.2008, 0.0917], ["C", "8f", 0.1024, 0.4109, 0.8145], ["C", "8f", 0.1148, 0.3177, 0.1781], ["H", "8f", 0.0679, 0.1236, 0.5579], ["H", "8f", 0.0905, 0.3403, 0.8869], ["H", "8f", 0.1166, 0.3487, 0.738], ["H", "8f", 0.1491, 0.125, 0.0858], ["H", "8f", 0.158, 0.3433, 0.4827], ["H", "8f", 0.1766, 0.4722, 0.8666], ["H", "8f", 0.1957, 0.3438, 0.2508], ["Br", "8f", 0.1533, 0.008, 0.3473]], "relaxed_in": "r²SCAN+rVV10", "starting_structure": "a measured one from the Crystallography Open Database"}, "ground_state": {"method": "r²SCAN+rVV10", "program": "dft", "energy_above_hull_meV_per_atom": 114, "band_gap_eV": 1.86, "magnetic_order": "none"}, "notes_on_the_results": {"notes": ["The conduction bands are as low at a point near k = (0.67, 0, −0.5), to within 0.01 eV.", "Spin–orbit coupling doesn't change the gap in r²SCAN on this structure, and so is taken not to change HSE06's."]}, "run_times": {"this_property": ["HSE06 single point with band energies (60 atoms, 18 k-points, bands at 5 k-points): 22 s on 32 vCPUs (AMD EPYC).", "r²SCAN single point, 2 runs (60 atoms): 5 s (18 k-points) and 17 s (75 k-points) on 16 vCPUs.", "r²SCAN single point with band energies, 2 runs (60 atoms, 18 k-points): 7 s (bands at 5 k-points) and 21 s (bands at 53 k-points) on 16 vCPUs (AMD EPYC).", "r²SCAN+SOC single point with band energies (60 atoms, 18 k-points, with a search for the band edges over many further k-points): 24 s on 16 vCPUs (AMD EPYC).", "Together these used 31 vCPU-minutes.", "Of these, the runs added for a study of the band edges with spin–orbit coupling (methods run: r²SCAN, r²SCAN+SOC) used 20 vCPU-minutes.", "A calculation may also rest on runs that weren't added for it."]}}